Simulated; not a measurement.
{"series": "on α-cristobalite SiO₂(101) with 4.9 single silanols per nm²: MBr₃ binds at O–H and loses Br as HBr", "what_changes": "the central atom M", "about": "These values are gathered from the members' own records, and the series may have further members that aren't given here. A pair of members is compared in the methods that have both. The methods disagree on it if two put it in opposite orders, each by more than any stated margin, and it's otherwise too close to tell if one is within that margin. Signs are counted likewise. A percentage is null where the mean size is within the margin. Agreement between methods doesn't show that they're right.", "quantities": [{"quantity": "the barrier from the lowest earlier minimum on the surface to the saddle, in eV", "methods_and_checks": ["Plane-wave PAW DFT on slabs in the DFT code, with no zero-point terms. A learned potential proposed the structures, r²SCAN+rVV10 converged them, and any other method is a single point on those. This sort of step missed our check against measurements. Against 4 measured apparent activation energies, of silanes with silica's OH and of water with Al–CH₃, with zero-point terms added, r²SCAN+rVV10 was off by 0.27 eV on average (31% of their mean size), and too low in 2. On the same structures the error was 0.26 eV (30%) in HSE06-D3(BJ), 0.28 eV (33%) in rev-vdW-DF2, 0.48 eV (56%) in RPBE. Of 5 differences over 0.3 eV between those cases, r²SCAN+rVV10 had the right sign in 3, and was off by 0.45 eV (55%) on average. One reference was measured in supercritical CO₂, and one is our slope through two measured rates. No barrier of a metal precursor, or on a nitride, was checked. As a rough test of energies, one molecule's ligand exchanges in r²SCAN+rVV10 released this share of a whole cycle's measured heat, which includes the film's condensation: 72% for Al₂O₃. RPBE has no dispersion term, so can put a state that dispersion binds, as it does a large adsorbed molecule, far too high. The methods' agreement is therefore also counted without it. A value “on a cluster” is a hybrid's on the slab, corrected to the named method on a cluster that is cut from it, and so isn't independent of that hybrid's."], "members": [{"member": "B", "r²SCAN+rVV10": 0.32, "CCSD(T) on a cluster": 0.4, "HSE06-D3(BJ)": 0.36, "rev-vdW-DF2": 0.29, "RPBE": 0.52, "ωB97M-V": 0.39}, {"member": "Sb", "note": "Its own record lists a doubt.", "r²SCAN+rVV10": 0.81, "CCSD(T) on a cluster": 0.9, "HSE06-D3(BJ)": 0.9, "rev-vdW-DF2": 0.8, "RPBE": 1.0, "ωB97M-V": 0.92}], "agreement": {"margin": 0.03, "all methods but CCSD(T) on a cluster and RPBE": {"on_each_member's_sign": {"agree": 2, "disagree": 0}, "on_each_pair's_order": {"agree": 1, "disagree": 0}}, "all methods": {"on_each_member's_sign": {"agree": 2, "disagree": 0}, "on_each_pair's_order": {"agree": 1, "disagree": 0}}, "HSE06-D3(BJ) against r²SCAN+rVV10": {"on_each_member's_sign": {"agree": 2, "disagree": 0}, "on_each_pair's_order": {"agree": 1, "disagree": 0}, "mean_difference": 0.065, "mean_absolute_difference_as_percent_of_the_mean_size": 11.5, "mean_absolute_difference_in_changes_between_members_as_percent_of_their_mean_size": 10.2}, "rev-vdW-DF2 against r²SCAN+rVV10": {"on_each_member's_sign": {"agree": 2, "disagree": 0}, "on_each_pair's_order": {"agree": 1, "disagree": 0}, "mean_difference": -0.02, "mean_absolute_difference_as_percent_of_the_mean_size": 3.5, "mean_absolute_difference_in_changes_between_members_as_percent_of_their_mean_size": 4.1}, "ωB97M-V against r²SCAN+rVV10": {"on_each_member's_sign": {"agree": 2, "disagree": 0}, "on_each_pair's_order": {"agree": 1, "disagree": 0}, "mean_difference": 0.09, "mean_absolute_difference_as_percent_of_the_mean_size": 15.9, "mean_absolute_difference_in_changes_between_members_as_percent_of_their_mean_size": 8.2}, "CCSD(T) on a cluster against r²SCAN+rVV10": {"on_each_member's_sign": {"agree": 2, "disagree": 0}, "on_each_pair's_order": {"agree": 1, "disagree": 0}, "mean_difference": 0.085, "mean_absolute_difference_as_percent_of_the_mean_size": 15.0, "mean_absolute_difference_in_changes_between_members_as_percent_of_their_mean_size": 2.0}, "RPBE against r²SCAN+rVV10": {"on_each_member's_sign": {"agree": 2, "disagree": 0}, "on_each_pair's_order": {"agree": 1, "disagree": 0}, "mean_difference": 0.195, "mean_absolute_difference_as_percent_of_the_mean_size": 34.5, "mean_absolute_difference_in_changes_between_members_as_percent_of_their_mean_size": 2.0}}}, {"quantity": "the largest rise on the whole way from the reactants to the products, any desorption included, in eV", "methods_and_checks": ["Plane-wave PAW DFT on slabs in the DFT code, with no zero-point terms. A learned potential proposed the structures, r²SCAN+rVV10 converged them, and any other method is a single point on those. This sort of step missed our check against measurements. Against 4 measured apparent activation energies, of silanes with silica's OH and of water with Al–CH₃, with zero-point terms added, r²SCAN+rVV10 was off by 0.27 eV on average (31% of their mean size), and too low in 2. On the same structures the error was 0.26 eV (30%) in HSE06-D3(BJ), 0.28 eV (33%) in rev-vdW-DF2, 0.48 eV (56%) in RPBE. Of 5 differences over 0.3 eV between those cases, r²SCAN+rVV10 had the right sign in 3, and was off by 0.45 eV (55%) on average. One reference was measured in supercritical CO₂, and one is our slope through two measured rates. No barrier of a metal precursor, or on a nitride, was checked. As a rough test of energies, one molecule's ligand exchanges in r²SCAN+rVV10 released this share of a whole cycle's measured heat, which includes the film's condensation: 72% for Al₂O₃. RPBE has no dispersion term, so can put a state that dispersion binds, as it does a large adsorbed molecule, far too high. The methods' agreement is therefore also counted without it. A value “on a cluster” is a hybrid's on the slab, corrected to the named method on a cluster that is cut from it, and so isn't independent of that hybrid's."], "members": [{"member": "B", "r²SCAN+rVV10": 0.42, "CCSD(T) on a cluster": 0.4, "HSE06-D3(BJ)": 0.45, "rev-vdW-DF2": 0.38, "RPBE": 0.67, "ωB97M-V": 0.39}, {"member": "Sb", "note": "Its own record lists a doubt.", "r²SCAN+rVV10": 1.06, "CCSD(T) on a cluster": 0.97, "HSE06-D3(BJ)": 1.14, "rev-vdW-DF2": 1.03, "RPBE": 1.11, "ωB97M-V": 0.99}], "agreement": {"margin": 0.03, "all methods but CCSD(T) on a cluster and RPBE": {"on_each_member's_sign": {"agree": 2, "disagree": 0}, "on_each_pair's_order": {"agree": 1, "disagree": 0}}, "all methods": {"on_each_member's_sign": {"agree": 2, "disagree": 0}, "on_each_pair's_order": {"agree": 1, "disagree": 0}}, "HSE06-D3(BJ) against r²SCAN+rVV10": {"on_each_member's_sign": {"agree": 2, "disagree": 0}, "on_each_pair's_order": {"agree": 1, "disagree": 0}, "mean_difference": 0.055, "mean_absolute_difference_as_percent_of_the_mean_size": 7.4, "mean_absolute_difference_in_changes_between_members_as_percent_of_their_mean_size": 7.8}, "rev-vdW-DF2 against r²SCAN+rVV10": {"on_each_member's_sign": {"agree": 2, "disagree": 0}, "on_each_pair's_order": {"agree": 1, "disagree": 0}, "mean_difference": -0.035, "mean_absolute_difference_as_percent_of_the_mean_size": 4.7, "mean_absolute_difference_in_changes_between_members_as_percent_of_their_mean_size": 1.6}, "ωB97M-V against r²SCAN+rVV10": {"on_each_member's_sign": {"agree": 2, "disagree": 0}, "on_each_pair's_order": {"agree": 1, "disagree": 0}, "mean_difference": -0.05, "mean_absolute_difference_as_percent_of_the_mean_size": 6.8, "mean_absolute_difference_in_changes_between_members_as_percent_of_their_mean_size": 6.3}, "CCSD(T) on a cluster against r²SCAN+rVV10": {"on_each_member's_sign": {"agree": 2, "disagree": 0}, "on_each_pair's_order": {"agree": 1, "disagree": 0}, "mean_difference": -0.055, "mean_absolute_difference_as_percent_of_the_mean_size": 7.4, "mean_absolute_difference_in_changes_between_members_as_percent_of_their_mean_size": 10.9}, "RPBE against r²SCAN+rVV10": {"on_each_member's_sign": {"agree": 2, "disagree": 0}, "on_each_pair's_order": {"agree": 1, "disagree": 0}, "mean_difference": 0.15, "mean_absolute_difference_as_percent_of_the_mean_size": 20.3, "mean_absolute_difference_in_changes_between_members_as_percent_of_their_mean_size": 31.2}}}, {"quantity": "the saddle's energy from the gas, in eV", "methods_and_checks": ["Plane-wave PAW DFT on slabs in the DFT code, with no zero-point terms. A learned potential proposed the structures, r²SCAN+rVV10 converged them, and any other method is a single point on those. This sort of step missed our check against measurements. Against 4 measured apparent activation energies, of silanes with silica's OH and of water with Al–CH₃, with zero-point terms added, r²SCAN+rVV10 was off by 0.27 eV on average (31% of their mean size), and too low in 2. On the same structures the error was 0.26 eV (30%) in HSE06-D3(BJ), 0.28 eV (33%) in rev-vdW-DF2, 0.48 eV (56%) in RPBE. Of 5 differences over 0.3 eV between those cases, r²SCAN+rVV10 had the right sign in 3, and was off by 0.45 eV (55%) on average. One reference was measured in supercritical CO₂, and one is our slope through two measured rates. No barrier of a metal precursor, or on a nitride, was checked. As a rough test of energies, one molecule's ligand exchanges in r²SCAN+rVV10 released this share of a whole cycle's measured heat, which includes the film's condensation: 72% for Al₂O₃. RPBE has no dispersion term, so can put a state that dispersion binds, as it does a large adsorbed molecule, far too high. The methods' agreement is therefore also counted without it. A value “on a cluster” is a hybrid's on the slab, corrected to the named method on a cluster that is cut from it, and so isn't independent of that hybrid's."], "members": [{"member": "B", "r²SCAN+rVV10": -0.49, "CCSD(T) on a cluster": -0.42, "HSE06-D3(BJ)": -0.56, "rev-vdW-DF2": -0.39, "RPBE": 0.67, "ωB97M-V": -0.47}, {"member": "Sb", "note": "Its own record lists a doubt.", "r²SCAN+rVV10": 0.11, "CCSD(T) on a cluster": 0.18, "HSE06-D3(BJ)": 0.0, "rev-vdW-DF2": 0.17, "RPBE": 1.11, "ωB97M-V": 0.2}], "agreement": {"margin": 0.03, "all methods but CCSD(T) on a cluster and RPBE": {"on_each_member's_sign": {"agree": 1, "disagree": 0, "too_close_to_tell": 1}, "on_each_pair's_order": {"agree": 1, "disagree": 0}}, "all methods": {"on_each_member's_sign": {"agree": 0, "disagree": 1, "too_close_to_tell": 1}, "on_each_pair's_order": {"agree": 1, "disagree": 0}}, "HSE06-D3(BJ) against r²SCAN+rVV10": {"on_each_member's_sign": {"agree": 1, "disagree": 0, "too_close_to_tell": 1}, "on_each_pair's_order": {"agree": 1, "disagree": 0}, "mean_difference": -0.09, "mean_absolute_difference_as_percent_of_the_mean_size": 30.0, "mean_absolute_difference_in_changes_between_members_as_percent_of_their_mean_size": 6.7}, "rev-vdW-DF2 against r²SCAN+rVV10": {"on_each_member's_sign": {"agree": 2, "disagree": 0}, "on_each_pair's_order": {"agree": 1, "disagree": 0}, "mean_difference": 0.08, "mean_absolute_difference_as_percent_of_the_mean_size": 26.7, "mean_absolute_difference_in_changes_between_members_as_percent_of_their_mean_size": 6.7}, "ωB97M-V against r²SCAN+rVV10": {"on_each_member's_sign": {"agree": 2, "disagree": 0}, "on_each_pair's_order": {"agree": 1, "disagree": 0}, "mean_difference": 0.055, "mean_absolute_difference_as_percent_of_the_mean_size": 18.3, "mean_absolute_difference_in_changes_between_members_as_percent_of_their_mean_size": 11.7}, "CCSD(T) on a cluster against r²SCAN+rVV10": {"on_each_member's_sign": {"agree": 2, "disagree": 0}, "on_each_pair's_order": {"agree": 1, "disagree": 0}, "mean_difference": 0.07, "mean_absolute_difference_as_percent_of_the_mean_size": 23.3, "mean_absolute_difference_in_changes_between_members_as_percent_of_their_mean_size": 0.0}, "RPBE against r²SCAN+rVV10": {"on_each_member's_sign": {"agree": 1, "disagree": 1}, "on_each_pair's_order": {"agree": 1, "disagree": 0}, "mean_difference": 1.08, "mean_absolute_difference_as_percent_of_the_mean_size": 360.0, "mean_absolute_difference_in_changes_between_members_as_percent_of_their_mean_size": 26.7}}}, {"quantity": "the adsorption energy, in eV", "methods_and_checks": ["Plane-wave PAW DFT on slabs in the DFT code, with no zero-point terms. A learned potential proposed the structures, r²SCAN+rVV10 converged them, and any other method is a single point on those. This sort of step missed our check against measurements. Against 4 measured apparent activation energies, of silanes with silica's OH and of water with Al–CH₃, with zero-point terms added, r²SCAN+rVV10 was off by 0.27 eV on average (31% of their mean size), and too low in 2. On the same structures the error was 0.26 eV (30%) in HSE06-D3(BJ), 0.28 eV (33%) in rev-vdW-DF2, 0.48 eV (56%) in RPBE. Of 5 differences over 0.3 eV between those cases, r²SCAN+rVV10 had the right sign in 3, and was off by 0.45 eV (55%) on average. One reference was measured in supercritical CO₂, and one is our slope through two measured rates. No barrier of a metal precursor, or on a nitride, was checked. As a rough test of energies, one molecule's ligand exchanges in r²SCAN+rVV10 released this share of a whole cycle's measured heat, which includes the film's condensation: 72% for Al₂O₃. RPBE has no dispersion term, so can put a state that dispersion binds, as it does a large adsorbed molecule, far too high. The methods' agreement is therefore also counted without it. A value “on a cluster” is a hybrid's on the slab, corrected to the named method on a cluster that is cut from it, and so isn't independent of that hybrid's."], "members": [{"member": "B", "r²SCAN+rVV10": -0.81, "CCSD(T) on a cluster": -0.82, "HSE06-D3(BJ)": -0.93, "rev-vdW-DF2": -0.68, "RPBE": 0.15, "ωB97M-V": -0.86}, {"member": "Sb", "note": "Its own record lists a doubt.", "r²SCAN+rVV10": -0.7, "CCSD(T) on a cluster": -0.72, "HSE06-D3(BJ)": -0.9, "rev-vdW-DF2": -0.62, "RPBE": 0.12, "ωB97M-V": -0.72}], "agreement": {"margin": 0.03, "all methods but CCSD(T) on a cluster and RPBE": {"on_each_member's_sign": {"agree": 2, "disagree": 0}, "on_each_pair's_order": {"agree": 0, "disagree": 0, "too_close_to_tell": 1}}, "all methods": {"on_each_member's_sign": {"agree": 0, "disagree": 2}, "on_each_pair's_order": {"agree": 0, "disagree": 0, "too_close_to_tell": 1}}, "HSE06-D3(BJ) against r²SCAN+rVV10": {"on_each_member's_sign": {"agree": 2, "disagree": 0}, "on_each_pair's_order": {"agree": 0, "disagree": 0, "too_close_to_tell": 1}, "mean_difference": -0.16, "mean_absolute_difference_as_percent_of_the_mean_size": 21.2, "mean_absolute_difference_in_changes_between_members_as_percent_of_their_mean_size": 72.7}, "rev-vdW-DF2 against r²SCAN+rVV10": {"on_each_member's_sign": {"agree": 2, "disagree": 0}, "on_each_pair's_order": {"agree": 1, "disagree": 0}, "mean_difference": 0.105, "mean_absolute_difference_as_percent_of_the_mean_size": 13.9, "mean_absolute_difference_in_changes_between_members_as_percent_of_their_mean_size": 45.5}, "ωB97M-V against r²SCAN+rVV10": {"on_each_member's_sign": {"agree": 2, "disagree": 0}, "on_each_pair's_order": {"agree": 1, "disagree": 0}, "mean_difference": -0.035, "mean_absolute_difference_as_percent_of_the_mean_size": 4.6, "mean_absolute_difference_in_changes_between_members_as_percent_of_their_mean_size": 27.3}, "CCSD(T) on a cluster against r²SCAN+rVV10": {"on_each_member's_sign": {"agree": 2, "disagree": 0}, "on_each_pair's_order": {"agree": 1, "disagree": 0}, "mean_difference": -0.015, "mean_absolute_difference_as_percent_of_the_mean_size": 2.0, "mean_absolute_difference_in_changes_between_members_as_percent_of_their_mean_size": 9.1}, "RPBE against r²SCAN+rVV10": {"on_each_member's_sign": {"agree": 0, "disagree": 2}, "on_each_pair's_order": {"agree": 0, "disagree": 0, "too_close_to_tell": 1}, "mean_difference": 0.89, "mean_absolute_difference_as_percent_of_the_mean_size": 117.9, "mean_absolute_difference_in_changes_between_members_as_percent_of_their_mean_size": 127.3}}}, {"quantity": "the reaction energy, in eV", "methods_and_checks": ["Plane-wave PAW DFT on slabs in the DFT code, with no zero-point terms. A learned potential proposed the structures, r²SCAN+rVV10 converged them, and any other method is a single point on those. This sort of step missed our check against measurements. Against 4 measured apparent activation energies, of silanes with silica's OH and of water with Al–CH₃, with zero-point terms added, r²SCAN+rVV10 was off by 0.27 eV on average (31% of their mean size), and too low in 2. On the same structures the error was 0.26 eV (30%) in HSE06-D3(BJ), 0.28 eV (33%) in rev-vdW-DF2, 0.48 eV (56%) in RPBE. Of 5 differences over 0.3 eV between those cases, r²SCAN+rVV10 had the right sign in 3, and was off by 0.45 eV (55%) on average. One reference was measured in supercritical CO₂, and one is our slope through two measured rates. No barrier of a metal precursor, or on a nitride, was checked. As a rough test of energies, one molecule's ligand exchanges in r²SCAN+rVV10 released this share of a whole cycle's measured heat, which includes the film's condensation: 72% for Al₂O₃. RPBE has no dispersion term, so can put a state that dispersion binds, as it does a large adsorbed molecule, far too high. The methods' agreement is therefore also counted without it. A value “on a cluster” is a hybrid's on the slab, corrected to the named method on a cluster that is cut from it, and so isn't independent of that hybrid's."], "members": [{"member": "B", "r²SCAN+rVV10": -0.8, "HSE06-D3(BJ)": -0.85, "rev-vdW-DF2": -0.74, "RPBE": -0.3, "ωB97M-V": -0.87}, {"member": "Sb", "note": "Its own record lists a doubt.", "r²SCAN+rVV10": 0.12, "HSE06-D3(BJ)": 0.04, "rev-vdW-DF2": 0.2, "RPBE": 0.68, "ωB97M-V": 0.02}], "agreement": {"margin": 0.03, "all methods but RPBE": {"on_each_member's_sign": {"agree": 1, "disagree": 0, "too_close_to_tell": 1}, "on_each_pair's_order": {"agree": 1, "disagree": 0}}, "all methods": {"on_each_member's_sign": {"agree": 1, "disagree": 0, "too_close_to_tell": 1}, "on_each_pair's_order": {"agree": 1, "disagree": 0}}, "HSE06-D3(BJ) against r²SCAN+rVV10": {"on_each_member's_sign": {"agree": 2, "disagree": 0}, "on_each_pair's_order": {"agree": 1, "disagree": 0}, "mean_difference": -0.065, "mean_absolute_difference_as_percent_of_the_mean_size": 14.1, "mean_absolute_difference_in_changes_between_members_as_percent_of_their_mean_size": 3.3}, "rev-vdW-DF2 against r²SCAN+rVV10": {"on_each_member's_sign": {"agree": 2, "disagree": 0}, "on_each_pair's_order": {"agree": 1, "disagree": 0}, "mean_difference": 0.07, "mean_absolute_difference_as_percent_of_the_mean_size": 15.2, "mean_absolute_difference_in_changes_between_members_as_percent_of_their_mean_size": 2.2}, "ωB97M-V against r²SCAN+rVV10": {"on_each_member's_sign": {"agree": 1, "disagree": 0, "too_close_to_tell": 1}, "on_each_pair's_order": {"agree": 1, "disagree": 0}, "mean_difference": -0.085, "mean_absolute_difference_as_percent_of_the_mean_size": 18.5, "mean_absolute_difference_in_changes_between_members_as_percent_of_their_mean_size": 3.3}, "RPBE against r²SCAN+rVV10": {"on_each_member's_sign": {"agree": 2, "disagree": 0}, "on_each_pair's_order": {"agree": 1, "disagree": 0}, "mean_difference": 0.53, "mean_absolute_difference_as_percent_of_the_mean_size": 115.2, "mean_absolute_difference_in_changes_between_members_as_percent_of_their_mean_size": 6.5}}}]}